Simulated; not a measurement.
{"formula": "C10H7O5W", "space_group": "P-1", "property": "Bader charges", "method": {"name": "r²SCAN+rVV10, with Bader's analysis of the density", "program": "our DFT code", "known_error": "In our tests on over 100 crystals, our DFT code's and VASP's mean charges of an element differed by 0.01 e in the median, and by about 0.3 e at most, in perchlorates, where our DFT code's match a calculation with all the electrons."}, "notes": ["Sites are numbered by element in the order of the structure's list, and are given only where an element's atoms differ by 0.05 e or more.", "A Bader charge is not an oxidation state: in a salt it's usually smaller, and in an alloy it also counts how the atoms share the space.", "Our own script averages the atoms' charges, and gives any maximum of the density on a bond between two like atoms of a non-metal or metalloid to those atoms.", "The values leave out spin–orbit coupling.", "The remaining notes are on the crystal's structure and ground state.", "In a crystal of molecules, the gap in r²SCAN+rVV10 was typically 35 to 45% narrower than by G₀W₀ in our tests."], "structure": {"cell": {"a": 8.096, "b": 8.301, "c": 8.557, "alpha": 60.67, "beta": 71.16, "gamma": 78.7}, "sites": [["W", "2i", 0.0557, 0.086, 0.278], ["H", "2i", 0.1314, 0.7185, 0.2533], ["H", "2i", 0.1482, 0.037, 0.9314], ["H", "2i", 0.3178, 0.7565, 0.4403], ["H", "2i", 0.4027, 0.455, 0.3862], ["H", "2i", 0.3665, 0.3991, 0.2228], ["H", "2i", 0.4481, 0.0954, 0.2402], ["H", "2i", 0.431, 0.6674, 0.7152], ["C", "2i", 0.0332, 0.2822, 0.3523], ["C", "2i", 0.0732, 0.72, 0.8915], ["C", "2i", 0.1792, 0.0103, 0.6218], ["C", "2i", 0.198, 0.8406, 0.2088], ["C", "2i", 0.2041, 0.0075, 0.0418], ["C", "2i", 0.297, 0.8613, 0.3079], ["C", "2i", 0.3079, 0.1324, 0.0371], ["C", "2i", 0.3552, 0.315, 0.8764], ["C", "2i", 0.3647, 0.0406, 0.2033], ["C", "2i", 0.4623, 0.4372, 0.2614], ["O", "2i", 0.0266, 0.402, 0.3865], ["O", "2i", 0.1522, 0.6095, 0.9913], ["O", "2i", 0.2974, 0.3838, 0.7418], ["O", "2i", 0.3161, 0.0655, 0.5794], ["O", "2i", 0.474, 0.3907, 0.8955]], "relaxed_in": "r²SCAN+rVV10", "starting_structure": "a measured one from the Crystallography Open Database"}, "values": {"mean_charges_e": {"W": 1.51, "H": 0.1, "C": 0.37, "O": -1.19}, "charges_of_unlike_sites_e": {"H1": 0.15, "H2": 0.11, "H3": 0.13, "H4": 0.08, "H5": 0.07, "H6": 0.14, "H7": 0.05, "C1": 0.8, "C2": 0.85, "C3": 0.77, "C4": -0.15, "C5": -0.17, "C6": -0.16, "C7": -0.16, "C8": 1.68, "C9": -0.16, "C10": 0.43, "O1": -1.19, "O2": -1.2, "O3": -1.22, "O4": -1.21, "O5": -1.15}, "mean_basin_volumes_Å3": {"W": 14.0, "H": 6.1, "C": 9.2, "O": 17.4}}, "ground_state": {"method": "r²SCAN+rVV10", "program": "our DFT code", "energy_above_hull_meV_per_atom": 356, "magnetic_order": "none"}, "notes_on_the_results": {"notes": ["The remaining notes are on the crystal's structure and ground state.", "Its volume ends 6% smaller than in the measured structure from which it began. The calculation leaves out thermal and zero-point expansion."]}, "run_times": {"this_property": ["Our DFT code, r²SCAN+rVV10 single point with Bader charges (46 atoms, 100 k-points): 41 s on 16 vCPUs (AMD EPYC)."]}}